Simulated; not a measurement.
{"formula": "SmVO4", "space_group": "I4_1/amd", "property": "lattice thermal conductivity", "of": {"temperature_K": 300}, "method": {"name": "the phonons' Boltzmann equation with three-phonon, four-phonon and isotope scattering, and wave-like tunnelling between branches, on forces from r²SCAN", "program": "Our DFT code, phono3py 4.13 and FourPhonon 1.3, with our own scripts for the force constants", "known_error": "In our test of r²SCAN near 300 K on 44 crystals that are bonded in three dimensions, it lay typically 13% above single crystals' measured values and 50% above polycrystals', and one in ten was off by a factor of 2."}, "notes": ["The conductivity is a mean over directions, for the perfect lattice as it is at 0 K, whether or not that survives to this temperature.", "The force constants were fitted to the forces in 76 randomly displaced supercells, with Born charges found by perturbation theory in our DFT code with r²SCAN.", "The strongest bonds set the cubic forces' share, which says little of a loosely held atom.", "The carriers' medians are weighted by the heat that each mode carries, and that of the free path needn't be the product of the other two. These medians follow whichever modes still carry the heat, so more scattering can raise them.", "Branches are counted from the lowest at each wavevector.", "The phonons' mesh has 686 wavevectors, and a listed mode's share of the heat is that of all its equivalent wavevectors together. The modes nearest Γ also stand for the longer waves that the mesh misses, so their shares, and those of the lowest frequencies, depend on the mesh.", "Tunnelling between branches is in the conductivity, and is left out of the shares of the heat and of the medians.", "The 4f levels of Sm, which scatter phonons and hold heat in a real crystal, are left out.", "Wavevectors q are in the reciprocal axes of the conventional cell.", "Our tests of these vibrations against measurement had no crystal with a partly filled 4f shell in the core.", "The remaining notes are on the crystal's structure and ground state.", "Sm is calculated as trivalent, with its 4f electrons held in the core, so their moment and levels are left out. Its PAW file is pslibrary's, regenerated with an added f projector that was set by agreement with VASP.", "Sm's empty 4f level may really lie below the conduction band, and narrow the gap.", "The gap in r²SCAN is usually too narrow, unless a real 4f level lies inside it."], "structure": {"origin_choice": 2, "cell": {"a": 7.271, "c": 6.369}, "sites": [["Sm", "4a", 0, 0.75, 0.125], ["V", "4b", 0, 0.25, 0.375], ["O", "16h", 0, 0.069, 0.204]], "relaxed_in": "r²SCAN", "starting_structure": "a measured one from the Crystallography Open Database"}, "values": {"conductivity_W_per_m_K": 8.9, "conductivity_by_axis_W_per_m_K": {"a": 8.2, "b": 8.2, "c": 10}, "isotopically_pure_conductivity_W_per_m_K": 9.0, "conductivity_in_100_nm_grains_W_per_m_K": 5.9, "conductivity_by_axis_within_one_100_nm_grain_W_per_m_K": {"a": 5.4, "b": 5.4, "c": 6.9}, "frequency_below_which_heat_is_carried_in_100_nm_grains_cm-1": {"50%": 73, "90%": 259}, "percent_of_heat_by_the_lowest_three_branches_in_100_nm_grains": 72, "lattice_thermal_diffusivity_mm2_per_s": 4.1, "isochoric_heat_capacity_MJ_per_m3_K": 2.2, "heat_carriers": {"median_free_path_nm": 44, "median_speed_km_per_s": 3.4, "median_lifetime_ps": 12, "percent_of_heat_capacity_that_carries_half_the_heat": 1.4}, "frequency_below_which_heat_is_carried_cm-1": {"50%": 62, "90%": 162}, "percent_of_heat_by_frequency_cm-1": {"0 to 50": 34, "50 to 100": 45, "100 to 150": 10, "150 to 200": 5, "200 to 250": 0, "250 to 300": 1, "300 to 350": 2, "over 350": 3}, "percent_of_heat_by_branch": {"1": 36, "2": 28, "3": 17, "4": 1, "5": 2, "6": 2, "7 to 36": 13}, "modes_that_carry_the_most_heat": [{"branch": 3, "at": "q = (1/7, 0, 1/7)", "equivalent_wavevectors": 8, "frequency_cm-1": 66, "speed_km_per_s": 6.7, "lifetime_ps": 15, "percent_of_heat": 3.6}, {"branch": 2, "at": "q = (1/7, 0, 0)", "equivalent_wavevectors": 4, "frequency_cm-1": 19, "speed_km_per_s": 2.9, "lifetime_ps": 130, "percent_of_heat": 3.0}, {"branch": 1, "at": "q = (1/7, 0, 1/7)", "equivalent_wavevectors": 8, "frequency_cm-1": 24, "speed_km_per_s": 2.7, "lifetime_ps": 72, "percent_of_heat": 2.8}, {"branch": 3, "at": "q = (1/7, 0, 0)", "equivalent_wavevectors": 4, "frequency_cm-1": 44, "speed_km_per_s": 6.4, "lifetime_ps": 24, "percent_of_heat": 2.8}, {"branch": 3, "at": "q = (1/7, 1/7, 1/7)", "equivalent_wavevectors": 8, "frequency_cm-1": 72, "speed_km_per_s": 6.2, "lifetime_ps": 13, "percent_of_heat": 2.3}, {"branch": 2, "at": "q = (1/7, 0, 1/7)", "equivalent_wavevectors": 8, "frequency_cm-1": 41, "speed_km_per_s": 4.2, "lifetime_ps": 24, "percent_of_heat": 2.3}, {"branch": 1, "at": "q = (2/7, 1/7, 1/7)", "equivalent_wavevectors": 16, "frequency_cm-1": 47, "speed_km_per_s": 4.1, "lifetime_ps": 17, "percent_of_heat": 2.2}, {"branch": 2, "at": "q = (2/7, 1/7, 0)", "equivalent_wavevectors": 8, "frequency_cm-1": 46, "speed_km_per_s": 5.4, "lifetime_ps": 19, "percent_of_heat": 2.2}], "heat_capacity_weighted_anharmonic_linewidth_percent_of_frequency": 2.0, "cubic_forces_at_classical_thermal_displacements_percent_of_harmonic": 14, "four_phonon_percent_of_heat_carrying_phonons_scattering": 6, "tunnelling_percent_of_conductivity": 3}, "ground_state": {"method": "r²SCAN", "program": "our DFT code", "energy_above_hull_meV_per_atom": 0, "magnetic_order_without_4f_moments": "none"}, "notes_on_the_results": {"notes": ["The conductivity would be 8% higher without four-phonon scattering, and 1% higher in the relaxation-time approximation.", "Our own correction for the longest sound waves, which phono3py's mesh samples poorly, gives 11% of the conductivity.", "The grains' walls are taken to scatter every phonon. The conductivity in grains includes 0.31 W/(m K) of tunnelling, which was calculated again with the walls' scattering added to the modes' widths. The values by axis within one grain include tunnelling.", "Tunnelling isn't calculated again for the mean values without four-phonon scattering and with one isotope of each element, but is held at 0.31 W/(m K).", "By the fitted force constants, the lowest optical mode at Γ is 86 cm⁻¹, moving the atoms mostly perpendicular to c, with 100% of its kinetic energy on O; and the lowest mode of the waves that double the cell, at the zone-boundary point q = (0, 0, 1), is 43 cm⁻¹, moving the atoms mostly perpendicular to c, with 62% of its kinetic energy on Sm, 20% on O and 18% on V. A mode can be low because its atoms are heavy, so these shares needn't show which atom is held most loosely.", "A separate calculation of its harmonic spectrum, by frozen waves, found no imaginary mode at its own wavevectors."]}, "run_times": {"this_property": ["Drawing of randomly displaced supercells: 1 s on 4 vCPUs (Intel Xeon).", "Our DFT code, r²SCAN single point, 66 runs: from 11 s (36 atoms, 4 k-points) to 52 s (48 atoms, 2×2×2 k-mesh) on 4 vCPUs, summing to 27 min.", "Our DFT code, r²SCAN single point, 14 runs (60 atoms): from 13 s (9 k-points) to 19 s (2×2×2 k-mesh) on 16 vCPUs (AMD EPYC), summing to 3.5 min.", "Our DFT code, r²SCAN DFPT permittivity and Born charges with their ground state (12 atoms, 4×4×4 k-mesh): 38 s on 16 vCPUs (AMD EPYC).", "phono3py and FourPhonon, phonon Boltzmann transport with three-phonon scattering and randomly sampled four-phonon processes, after a fit of force constants to given forces (12 atoms, 686 three-phonon q-points): 2.3 min on 16 vCPUs (AMD EPYC).", "Together these used 3.5 vCPU-hours."]}}